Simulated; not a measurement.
{"material": "amorphous Si₈₈Al₇Ca₅ oxynitride with 51% N", "family": "silicate glasses and oxynitrides", "design": {"base": "Si", "second": "Ca", "second_percent": 5, "third": "Al", "third_percent": 7, "fourth": null, "fourth_percent": 0, "nitrogen": 51}, "nominal_atomic_percent": {"Al": 2.77, "Ca": 1.98, "N": 30.81, "O": 29.6, "Si": 34.84}, "method": "One cell of this glass, which learned potentials quenched from the melt and DFT then relaxed. One cell's values scatter about the glass's. Springs kept the hot anions from pairing. So fast a quench leaves more disorder than a real glass has, and the composition may really crystallise or unmix. VASP then calculated the cells in r²SCAN+rVV10 at one k-point, without spin. A cell counts as relaxed if no force is over 0.15 eV/Å. A learned potential proposes how the ions follow a strain or a field, and directions in which it slides are pinned. That can leave one cell's modulus a fifth too high. The moduli are Voigt's averages, an upper bound. Neighbours are counted within 1.32 times the cation's usual distance to its three nearest anions, and their means are over the cations. The mean bond length averages each kind of bond's median. The formation energy is from the elements' crystals and molecules, whose runs had their own cutoff and k-meshes, with no correction. The electrons' responses are plain r²SCAN's. The spectrum is of independent electrons on a finer mesh, with the empty bands raised by HSE06's shift. Tauc's line is fitted where α is 30,000 to 200,000 per cm, and no gap is given where it ends well below the cells' lowest transitions. The index is at 633 nm, from ε∞ in a finite field, with that spectrum's dispersion.", "check_against_measurements": {"summary": "Against measurements on dense films and bulk glasses of oxides and oxynitrides, this method's mean error, and its root-mean-square error in a change, were: density 1% low and 5% (45 cases); Young's modulus 18% low and 21% (29 cases); index 1% high and 3% (34 cases); dielectric constant κ 3% low and 37% (76 cases); Tauc gap 13% low and 23% (31 cases, and 1 with no value). Over amorphous materials of all sorts, they were 1% high and 2% for 50 bond lengths, and 1% high and 13% for 53 coordination numbers. No formation energy or thermal conductivity was compared.", "properties": {"density": {"bar": "met", "least_change_taken_as_resolved": "12%"}, "Young's modulus": {"bar": "missed, with an error in a change of 21% (23% among films), against a bar of 11% and 64% for predicting no change", "least_change_taken_as_resolved": "26%"}, "refractive index": {"bar": "missed, with an error in a change of 4.1% among films, against a bar of 3.5% and 19% for predicting no change", "least_change_taken_as_resolved": "7%"}, "dielectric constant κ": {"bar": "missed, with an error in a change of 37% (45% among films), against a bar of 15% and 90% for predicting no change", "least_change_taken_as_resolved": "57%"}, "Tauc gap": {"bar": "missed, with an error in a change of 23%, against a bar of 9% and 39% for predicting no change", "least_change_taken_as_resolved": "26%"}, "mean bond length": {"bar": "missed, with an error in a change of 2.7% among films, against a bar of 2% and 22% for predicting no change", "least_change_taken_as_resolved": "4%"}, "mean coordination number": {"bar": "missed, with an error in a change of 13% (15% among films), against a bar of 10% and 69% for predicting no change", "least_change_taken_as_resolved": "17%"}}}, "atoms_in_the_cell": {"Al": 3, "Ca": 2, "N": 31, "O": 30, "Si": 35}, "density_g_per_cm3": 2.892, "youngs_modulus_gpa": 176.063, "mean_coordination": 4.125, "mean_bond_length_angstrom": 1.771, "formation_energy_ev_per_atom": -1.978, "bulk_modulus_gpa": 117.567, "shear_modulus_gpa": 70.402, "failures": [], "structure_from_the_learned_potential": {"cubic_cell_side_angstrom": 10.58, "positions_angstrom": {"Al": [[6.013, 7.115, 4.2], [0.975, 6.714, 2.17], [0.318, 2.23, 3.856]], "Ca": [[2.123, 0.388, 5.406], [7.209, 9.101, 6.61]], "N": [[6.384, 2.984, 2.309], [2.303, 2.562, 7.108], [5.646, 5.423, 3.691], [2.293, 7.563, 5.98], [10.25, 5.505, 1.656], [3.709, 1.654, 1.145], [8.997, 9.022, 8.281], [10.314, 3.78, 7.851], [5.18, 3.063, 7.83], [1.284, 5.06, 6.065], [5.72, 0.655, 6.567], [8.938, 5.329, 6.481], [9.625, 2.832, 2.548], [7.281, 5.348, 1.266], [10.572, 1.137, 8.26], [3.021, 3.456, 9.765], [3.968, 3.277, 3.374], [4.2, 4.931, 1.474], [2.133, 5.816, 3.409], [3.873, 0.861, 8.972], [10.394, 2.011, 5.654], [7.844, 2.549, 6.724], [6.123, 7.526, 10.183], [8.33, 7.46, 1.933], [1.116, 8.539, 2.732], [5.251, 10.072, 0.693], [1.686, 3.618, 1.687], [7.746, 7.465, 4.771], [9.193, 9.578, 3.744], [0.161, 6.867, 7.897], [2.59, 9.676, 0.384]], "O": [[8.983, 1.133, 10.204], [8.024, 1.654, 4.249], [0.195, 8.23, 10.184], [10.113, 10.246, 1.34], [4.665, 7.654, 7.71], [2.243, 7.327, 0.86], [3.87, 8.95, 2.726], [5.864, 9.702, 8.674], [5.123, 0.655, 3.166], [8.646, 6.74, 9.829], [0.876, 0.554, 3.473], [6.072, 5.672, 8.114], [2.247, 8.316, 8.617], [7.729, 0.827, 1.868], [5.869, 3.087, 5.215], [8.603, 5.21, 3.765], [4.947, 7.964, 5.231], [6.373, 8.784, 3.07], [3.877, 6.025, 9.525], [7.768, 3.984, 8.781], [1.277, 1.497, 10.545], [7.76, 9.481, 0.154], [10.471, 6.803, 4.768], [1.835, 2.908, 4.519], [5.586, 4.138, 10.176], [3.763, 4.543, 5.656], [10.22, 3.35, 10.478], [8.808, 0.083, 6.375], [0.665, 9.518, 6.866], [3.663, 9.717, 6.805]], "Si": [[10.523, 3.832, 1.439], [5.19, 6.758, 8.919], [9.878, 10.236, 7.575], [2.339, 3.754, 5.806], [4.059, 4.671, 10.404], [10.563, 9.848, 2.882], [1.503, 6.332, 4.929], [2.371, 2.558, 0.535], [1.792, 8.396, 10.154], [8.906, 6.209, 5.022], [10.393, 1.83, 9.862], [2.532, 8.766, 1.853], [9.678, 7.718, 9.053], [8.118, 8.453, 3.337], [6.123, 2.257, 6.582], [8.626, 3.878, 7.407], [10.576, 5.332, 7.139], [6.177, 4.156, 8.695], [8.681, 5.781, 2.243], [1.279, 8.034, 7.305], [2.916, 4.465, 2.607], [4.835, 2.121, 2.448], [3.825, 0.294, 0.076], [0.494, 2.38, 7.203], [5.912, 4.686, 2.097], [8.669, 0.09, 0.796], [7.523, 6.866, 0.441], [3.868, 8.123, 6.379], [8.754, 1.567, 5.675], [3.586, 2.519, 8.414], [5.245, 9.805, 2.411], [4.892, 4.139, 4.535], [6.256, 9.241, 10.191], [7.965, 2.212, 2.713], [4.779, 0.003, 7.754]]}}, "structure_relaxed_by_dft": {"cubic_cell_side_angstrom": 10.572, "positions_angstrom": {"Al": [[6.009, 7.116, 4.191], [0.972, 6.708, 2.171], [0.328, 2.224, 3.845]], "Ca": [[2.082, 0.364, 5.41], [7.198, 9.104, 6.61]], "N": [[6.382, 2.979, 2.308], [2.309, 2.555, 7.092], [5.637, 5.424, 3.68], [2.288, 7.57, 5.969], [10.244, 5.5, 1.662], [3.71, 1.655, 1.145], [8.976, 9.001, 8.273], [10.316, 3.76, 7.843], [5.18, 3.054, 7.834], [1.295, 5.065, 6.073], [5.721, 0.653, 6.561], [8.941, 5.323, 6.487], [9.62, 2.827, 2.548], [7.277, 5.344, 1.266], [10.562, 1.122, 8.258], [3.015, 3.462, 9.755], [3.976, 3.275, 3.378], [4.189, 4.925, 1.477], [2.124, 5.814, 3.414], [3.861, 0.86, 8.965], [10.403, 1.973, 5.648], [7.855, 2.533, 6.727], [6.122, 7.521, 10.167], [8.317, 7.456, 1.933], [1.104, 8.526, 2.742], [5.244, 10.057, 0.689], [1.685, 3.616, 1.69], [7.742, 7.464, 4.77], [9.175, 9.593, 3.742], [0.166, 6.86, 7.894], [2.58, 9.675, 0.388]], "O": [[8.969, 1.14, 10.195], [8.02, 1.645, 4.245], [0.192, 8.218, 10.174], [10.109, 10.235, 1.334], [4.673, 7.665, 7.695], [2.235, 7.321, 0.865], [3.858, 8.955, 2.73], [5.856, 9.698, 8.665], [5.131, 0.652, 3.162], [8.644, 6.716, 9.82], [0.888, 0.55, 3.458], [6.071, 5.666, 8.094], [2.252, 8.313, 8.613], [7.72, 0.82, 1.863], [5.891, 3.106, 5.225], [8.592, 5.208, 3.77], [4.945, 7.974, 5.216], [6.367, 8.773, 3.062], [3.866, 6.037, 9.506], [7.763, 3.973, 8.783], [1.281, 1.501, 10.535], [7.758, 9.469, 0.152], [10.46, 6.801, 4.772], [1.822, 2.94, 4.498], [5.576, 4.164, 10.172], [3.768, 4.546, 5.651], [10.213, 3.348, 10.474], [8.792, 0.074, 6.374], [0.656, 9.509, 6.857], [3.652, 9.719, 6.793]], "Si": [[10.519, 3.831, 1.442], [5.191, 6.756, 8.901], [9.859, 10.219, 7.578], [2.343, 3.759, 5.8], [4.041, 4.685, 10.396], [10.554, 9.836, 2.881], [1.5, 6.332, 4.93], [2.373, 2.565, 0.534], [1.789, 8.395, 10.151], [8.896, 6.207, 5.032], [10.386, 1.83, 9.852], [2.516, 8.766, 1.859], [9.67, 7.701, 9.044], [8.113, 8.452, 3.334], [6.13, 2.254, 6.584], [8.625, 3.869, 7.411], [0.008, 5.321, 7.144], [6.173, 4.151, 8.692], [8.675, 5.775, 2.246], [1.281, 8.029, 7.302], [2.91, 4.462, 2.619], [4.834, 2.118, 2.446], [3.817, 0.295, 0.076], [0.5, 2.359, 7.196], [5.908, 4.682, 2.088], [8.664, 0.089, 0.791], [7.519, 6.859, 0.435], [3.866, 8.126, 6.366], [8.756, 1.554, 5.668], [3.58, 2.522, 8.404], [5.243, 9.796, 2.404], [4.901, 4.139, 4.535], [6.254, 9.235, 10.179], [7.959, 2.208, 2.708], [4.771, 0.012, 7.748]]}}, "run_times": ["melt and quench on the learned potential PET-MAD-S 1.6 (with VASP's single points, to correct its pressure), 6 runs (96 to 101 atoms): 5,523 to 5,953 s each on 4 vCPUs (AMD EPYC).", "r²SCAN+rVV10 relaxation in VASP, 6 runs (96 to 101 atoms): 192 to 388 s each on 16 vCPUs (AMD EPYC, Intel Xeon).", "r²SCAN response to a field in VASP, 4 runs (96 to 101 atoms): 364 to 616 s each on 16 vCPUs (AMD EPYC, Intel Xeon).", "r²SCAN+rVV10 force constants in VASP, 4 runs (96 to 101 atoms): 305 to 610 s each on 16 vCPUs (AMD EPYC, Intel Xeon).", "r²SCAN+rVV10 elastic constants in VASP, 6 runs (96 to 101 atoms): 335 to 1,183 s each on 16 vCPUs (AMD EPYC, Intel Xeon).", "HSE06 levels in VASP, 4 runs (96 to 101 atoms): 78 to 109 s each on 16 vCPUs (Intel Xeon).", "r²SCAN optical spectrum in VASP, 4 runs (96 to 101 atoms): 485 to 805 s each on 16 vCPUs (AMD EPYC, Intel Xeon)."]}